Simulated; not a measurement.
{"formula": "Rb2Bi2(SeO3)3F2", "space_group": "Cm", "property": "point defect", "of": {"defect": "interstitial O"}, "method": {"name": "r²SCAN supercell at one k-point, searched from several starting structures in PBEsol, relaxed in VASP, given its energies by single points in our DFT code, corrected for its size, and set against HSE06's band edges", "program": "VASP 6.6.1 for the supercells' structures, with our DFT code for their energies, our DFT code for the band edges and the permittivity, and pydefect 0.10.1 for the correction", "known_error": "This sort of defect wasn't checked systematically, but donors' levels deeper than 0.1 eV were 0.4 eV from measured ones on average, and anion vacancies' 0.6 eV; formation energies were 0.5 eV off for Schottky and Frenkel pairs, nearly all in halides, and a like calculation of neutral oxygen vacancies was 0.8 eV off. All those tests but the oxygen vacancies' had VASP's energies for the supercells, and not our DFT code's. The cells weren't relaxed again in our DFT code, which would usually change the energies only slightly."}, "notes": ["Charges from +2 to −2 were calculated, in a supercell of 54 atoms whose images lie 9.8 Å apart. There, at one mean-value k-point, away from Γ, VASP relaxed 23 defect structures with PBEsol, and then, with r²SCAN, the best at each charge that the defect held. A relaxation stops, often at its first step in the second functional, once it is predicted to gain under 4 meV more in the first or 8 meV in the second, and that gain is counted. One that runs out of steps may have up to 50 meV left. The size correction (after Kumagai and Oba) uses a static permittivity of 11 to 39 by axis.", "The remaining notes are on the crystal's structure and ground state.", "With spin–orbit coupling a gap in r²SCAN is usually too narrow, so it needn't be nearer the real one than the gap without."], "caution": "Some of these results are doubtful; see the notes after them.", "structure": {"cell": {"a": 13.189, "b": 5.971, "c": 7.719, "beta": 92.91}, "sites": [["Rb", "2a", 0, 0, 0], ["Rb", "2a", 0.4246, 0, 0.3419], ["Bi", "2a", 0.1151, 0, 0.5226], ["Bi", "2a", 0.7115, 0, 0.1821], ["Se", "2a", 0.3088, 0, 0.8973], ["Se", "2a", 0.6117, 0, 0.7498], ["Se", "2a", 0.8432, 0, 0.5623], ["O", "2a", 0.1878, 0, 0.8135], ["O", "2a", 0.5843, 0, 0.9635], ["O", "2a", 0.9415, 0, 0.4246], ["O", "4b", 0.0378, 0.2849, 0.6683], ["O", "4b", 0.2723, 0.2842, 0.4775], ["O", "4b", 0.3092, 0.2237, 0.0357], ["F", "4b", 0.0973, 0.2522, 0.2669]], "relaxed_in": "r²SCAN", "starting_structure": "a measured one from the Crystallography Open Database"}, "values": {"host_band_gap_eV": 4.53, "stable_charges": [1, 0, -2], "further_charges_may_be_stable": true, "transition_levels": [{"charges": "+1/0", "above_valence_band_eV": 0.87, "below_conduction_band_eV": 3.66}, {"charges": "0/-2", "above_valence_band_eV": 1.47, "below_conduction_band_eV": 3.06}], "formation_energy_with_fermi_level_at_valence_band_top_eV": {"+1": 1.57, "0": 2.44, "-2": 5.38}, "formation_energy_with_fermi_level_in_mid_gap_eV": 0.85, "growth_for_these_energies": {"favours_the_defect": "most", "chemical_potentials_from_elements_at_0_K_eV": {"O": -1.1}, "in_equilibrium_with": ["O₂ gas at 1000 K and 1 bar"]}, "opposite_growth": {"chemical_potentials_from_elements_at_0_K_eV": {"O": -1.46}, "in_equilibrium_with": ["elemental Se", "solid Rb₂BiF₅ from Alexandria", "solid Rb₂SeO₃ (structure by analogy)", "solid Bi₂O₂(SeO₃) from the Materials Project"], "adds_to_formation_energy_eV": 0.36}, "unpaired_electrons": {"+1": 1, "0": 0, "-2": 0}}, "ground_state": {"method": "r²SCAN", "program": "our DFT code", "energy_above_hull_meV_per_atom": 0, "magnetic_order": "none"}, "notes_on_the_results": {"notes": ["Aligned by the mean electrostatic potential, HSE06's valence-band top lies 0.51 eV below r²SCAN's, and its conduction-band bottom 0.27 eV above r²SCAN's, whose gap is 3.75 eV with the supercell's settings. These values leave out spin–orbit coupling, which narrows the ground state's gap by 0.69 eV. Unless it is said below, a deep level stays put while those edges move, so its depth changes by that edge's shift.", "The formation energies and levels are from single points in our DFT code with r²SCAN, at the same k-point, on the structures that VASP relaxed: the perfect cell's and the defect's at charges of +2, +1, 0, −1 and −2, and also as the trapped hole distorts it. The elements' energies are our DFT code's too, as the chemical potentials are. The structures, the spins, the orbitals that decide which states count and the relaxation that follows a capture are VASP's. So are r²SCAN's own gap and band edges above, and the energy by which the perfect crystal traps a carrier, which therefore compares only roughly with the energies here.", "The level (0/−2) takes more than one electron at once, but there the charge −1 lies 0.01 eV higher with its hole self-trapped (and its self-interaction taken out), so near that a negative U isn't shown.", "At a charge of −2, it has 3 Bi at 2.18 to 2.58 Å, 2 F at 2.53 Å and 1 Rb at 3.04 Å, and 2 Bi atoms have moved 0.8 Å towards it. At a charge of 0, it has 1 O at 1.45 Å, and one O atom has moved 0.9 Å away from it. At a charge of +1, with one unpaired electron and 94% of the atoms' spin on two O, it has 1 O at 1.32 Å, and 2 O atoms have moved 0.8 to 1.0 Å off their sites.", "From its element at 0 K, whatever else that would form, it costs 1.10 eV less.", "The following capture's numbers are only for information, and aren't settled, since one of its two states is never stable. At a charge of −1 the defect can capture an electron from the conduction-band bottom, which frees 3.07 eV. The atoms then move, by 7.2 amu^½ Å in mass-weighted distance, and give 1.82 eV to phonons, so the emission peaks at 1.25 eV. Of that relaxation, 0.60 eV is the correction for the cell's size, mostly for the ions' polarisation beyond it. The motion and its forces are only those within the cell. By the forces that set off that motion, the phonons' mean energy is 32 meV, and so the Huang–Rhys factor is 57. That makes the band 0.57 eV wide at half its height in the cold, and 0.77 eV at 300 K. The two states' parabolas cross 0.22 eV up, which is the classical barrier to capture without light. Any error in HSE06's gap passes into these energies. This capture is at the level (−1/−2), 1.46 eV above the valence-band top and 3.07 eV below the conduction-band bottom. That isn't among the levels above, since the state at a charge of −1 misses being stable by 0.01 eV where it comes nearest. In that state the hole traps itself. 78% of its orbital is on one O, with 6% on another O nearby. The first O's 3 bonds to Bi, of 2.18 to 2.58 Å, lengthen by between 0.07 and 0.59 Å, and its 2 bonds to Rb, of 3.04 to 3.21 Å, shorten by between 0.01 and 0.08 Å. The O moves 0.40 Å relative to those neighbours. Stiff modes rule the phonons' mean energy, so the Huang–Rhys factor is a lower bound. The electron is taken from its band's edge, though by this method it first traps itself in this crystal, by 1.20 eV, which would lower the zero-phonon line by as much. In our tests in GaN, this method's emission peaks were 0.15 to 0.9 eV too low.", "With the Fermi level at the valence-band top, the formation energy is 3.92 eV at a charge of −1. By these runs that charge is never stable.", "F₂ and O₂ are taken as no richer than at 1000 K and 1 bar, and all else is at 0 K. With the Fermi level less than 1.84 eV below the conduction-band bottom its energy is below zero, so it would form until it had pushed the Fermi level back.", "By this method, the last hole at a charge of +1 is bound hardly more deeply, if at all, than one that traps itself in the perfect crystal, which gains 0.72 eV with its self-interaction avoided. So it may belong or pass to the host, and that charge may not be stable. Each charge's spin was chosen at a k-point that splits degenerate levels, and in PBEsol unless another came close there, so a higher one may be the true one. Only its likeliest places were calculated, so a lower one may have been missed. Only the nearest neighbours are listed, so longer bonds may be left out. In such a compound of Bi, HSE06's gap may be too wide as well as too narrow, and the levels' depths err with it. The edges' error also passes into the formation energies of charged states, and of those with a shallow or localised carrier.", "The remaining notes are on the crystal's structure and ground state.", "Without spin–orbit coupling, a wide gap in r²SCAN of an oxide of Bi is typically within about 10% of the measured edge of absorption."]}, "run_times": {"this_property": ["Our DFT code, r²SCAN single point, 8 runs: from 13 s (18 atoms, 36 k-points) to 48 s (55 atoms, 1 k-point, spin-polarised, charged cell) on 4 vCPUs, summing to 3.4 min.", "Our DFT code, HSE06 single point with band energies (18 atoms, 30 k-points, bands at 3 k-points): 82 s on 16 vCPUs (AMD EPYC).", "Our DFT code, r²SCAN single point with band energies (18 atoms, 75 k-points, bands at 4 k-points): 53 s on 4 vCPUs (Intel Xeon).", "Our DFT code, r²SCAN DFPT Γ-point phonons, permittivity and Born charges with their ground state (18 atoms, 36 k-points, further k-points of its own for the field's response): 70 s on 16 vCPUs (AMD EPYC).", "pydefect, finite-size charge corrections, 27 runs: 2 to 5 s each on 4 vCPUs, summing to 76 s.", "Our DFT code, r²SCAN single point with band energies (18 atoms, 75 k-points, bands at 13 k-points): 32 s on 4 vCPUs (Intel Xeon).", "Its runs, timed or not, include those on the perfect crystal, and any on an element, but not those behind its hull of competing phases."]}}